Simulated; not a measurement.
{"formula": "BaAg2GeTeS3", "space_group": "P1", "property": "relaxed structure and formation energy", "method": {"name": "r²SCAN+rVV10", "program": "dft", "known_error": "On compounds with a large volume per atom in our tests, it missed measured formation enthalpies by 0.06 eV per atom and volumes by 1.7% on average. Its competing phases and elements may have used any of our builds. Put on one zero, their energies agreed within 0.13 meV per atom in nine of ten, but about one magnetic run in fifty ended in another state."}, "notes": ["A learned potential took the relaxation's first steps, and DFT finished it. No distortion of lower symmetry was looked for, except any that an order of spins or orbitals brings, so the crystal may be unstable against one.", "The values with spin–orbit coupling rest on a further run, with no atom moved. All the others leave it out.", "The hull is built from a list of measured and predicted phases of these elements, in the same method. Most of those were relaxed by a learned potential and then loosely by DFT, which in a few left the potential's cell as it was.", "In our tests the cohesive energies of 22 transition metals missed by 0.4 eV per atom on average, and a compound carries its elements' errors in proportion.", "A label such as Ag1 counts that element's sites, in the structure's order.", "The formation energy is relative to fcc Ag, bcc Ba, diamond Ge, trigonal Te and orthorhombic S₈.", "Our list of phases has no other structure of this formula, so none was compared.", "r²SCAN+rVV10 puts Cu's and Ag's filled d levels too high, so such a compound's gap is typically 0.6 to 1.1 eV too narrow, and can close."], "values": {"formation_energy_eV_per_atom": -0.825, "energy_above_hull_meV_per_atom": 50, "cohesive_energy_eV_per_atom": 3.87, "band_gap_eV": 0.73, "gap_is_direct": true, "least_direct_gap_eV": 0.73, "density_g_per_cm3": 5.31, "volume_Å3_per_atom": 25.38, "magnetic_order": "none", "formation_energy_with_spin_orbit_eV_per_atom": -0.822, "band_gap_with_spin_orbit_eV": 0.72, "least_direct_gap_with_spin_orbit_eV": 0.72, "dimensions_of_bonding": 3, "is_polar": true, "nearest_neighbours_Å": {"Ge–S": 2.22, "Ag–S": 2.46, "Ge–Te": 2.58, "Ba–S": 3.28}, "neighbours": {"Ag1": "3 S (1 at 2.55, 1 at 2.57 and 1 at 2.67 Å), 1 Ag at 3.02 Å and 2 Te at 3.03 and 3.45 Å", "Ag2": "3 S (1 at 2.46, 1 at 2.80 and 1 at 3.09 Å), 1 Te at 2.69 Å and 1 Ag at 3.02 Å [AgS₃Te, with angles of 91 to 161°]", "Ba": "6 S at 3.28 to 3.62 Å and 2 Te at 3.48 Å [BaS₆Te₂ triangular dodecahedron]", "Ge": "3 S (2 at 2.22 and 1 at 2.23 Å) and 1 Te at 2.58 Å [GeS₃Te tetrahedron, angles 103 to 112°]", "Te": "1 Ge at 2.58 Å, 3 Ag (1 at 2.69, 1 at 3.03 and 1 at 3.45 Å) and 2 Ba at 3.48 Å", "S1": "1 Ge at 2.22 Å, 2 Ag at 2.55 and 3.09 Å and 2 Ba at 3.29 and 3.30 Å", "S2 and S3": "1 Ge at 2.22 to 2.23 Å, 2 Ag at 2.46 to 2.80 Å and 2 Ba at 3.28 to 3.62 Å"}, "shortest_distances_of_other_pairs_Å": {"Ag–Ge": 3.64, "Ag–Ba": 3.83, "Ba–Ge": 3.98}, "lowest_mixture_of_other_formulas": [{"formula": "BaGeS3", "space_group": "P2_1/c", "share_of_atoms": 0.625, "formation_energy_eV_per_atom": -1.35, "structure_is_from": "the Materials Project"}, {"formula": "Ag2Te", "space_group": "P2_1/c", "share_of_atoms": 0.375, "formation_energy_eV_per_atom": -0.081, "structure_is_from": "the Materials Project"}], "energy_above_that_mixture_meV_per_atom": 50}, "structure": {"cell": {"a": 6.277, "b": 6.355, "c": 6.509, "alpha": 112.88, "beta": 114.03, "gamma": 98.78}, "sites": [["Ag", "1a", 0, 0, 0], ["Ag", "1a", 0.4074, 0.3532, 0.0298], ["Ba", "1a", 0.2233, 0.6607, 0.5462], ["Ge", "1a", 0.6632, 0.1142, 0.4728], ["Te", "1a", 0.0145, 0.497, 0.9019], ["S", "1a", 0.3162, 0.1445, 0.4726], ["S", "1a", 0.6607, 0.1095, 0.1278], ["S", "1a", 0.7252, 0.79, 0.5029]], "relaxed_in": "r²SCAN+rVV10", "before_relaxation": {"source": "a calculated one from the Open Quantum Materials Database", "space_group": "P1", "cell": {"a": 6.446, "b": 6.462, "c": 6.644, "alpha": 112.45, "beta": 115.49, "gamma": 98.31}, "sites": [["Ag", "1a", 0, 0, 0], ["Ag", "1a", 0.4108, 0.351, 0.0301], ["Ba", "1a", 0.2217, 0.6752, 0.5396], ["Ge", "1a", 0.6688, 0.1244, 0.473], ["Te", "1a", 0.0323, 0.5047, 0.8955], ["S", "1a", 0.3268, 0.1598, 0.4686], ["S", "1a", 0.6658, 0.1146, 0.1286], ["S", "1a", 0.7247, 0.8025, 0.5102]]}}, "notes_on_the_results": {"notes": ["Through its 2 Te and 3 S, Ag1 shares a face with 1 Ba, edges with 3 Ba and 1 Ge, and corners with 7 Ag (Ag–Te/S–Ag 57 to 157°), 1 Ba and 3 Ge. Through its 1 Te and 3 S, Ag2 shares edges with 4 Ba, and corners with 5 Ag (Ag–Te/S–Ag 57 to 148°) and 4 Ge. Through its 2 Te and 6 S, Ba shares a face with 1 Ag, edges with 7 Ag and 2 Ge, and corners with 1 Ag, 8 Ba and 4 Ge. Through its 1 Te and 3 S, Ge shares edges with 1 Ag and 2 Ba, and corners with 7 Ag and 4 Ba.", "No moments survive from a start with parallel spins.", "The band gap is direct, at the zone-boundary point k = (0.5, 0.5, −0.5). Here k is in the reciprocal axes of the conventional cell."]}, "run_times": {"relaxation_and_ground_state": ["The learned potential PET-MAD, first guess at the structure, which DFT may not use (8 atoms): 15 s on 4 vCPUs (AMD EPYC).", "r²SCAN+rVV10 single point, 2 runs (8 atoms): 12 s (4×4×4 k-mesh, spin-polarised) and 14 s (6×6×6 k-mesh) on 16 vCPUs (AMD EPYC).", "r²SCAN+rVV10 single point (8 atoms, 4×4×4 k-mesh): 14 s on 4 vCPUs (AMD EPYC).", "r²SCAN+rVV10 relaxation (8 atoms, 100 k-points, 7 steps): 17 s on 16 vCPUs (AMD EPYC).", "r²SCAN+rVV10 single point with band energies, 3 runs (8 atoms, 5×5×5 k-mesh): from 12 s (bands at 24 k-points) to 18 s (bands at 322 k-points) on 16 vCPUs (AMD EPYC), summing to 42 s.", "r²SCAN+rVV10+SOC single point with band energies (8 atoms, 4×4×4 k-mesh, bands at 12 k-points): 19 s on 16 vCPUs (AMD EPYC).", "Together these used 30 vCPU-minutes."]}}